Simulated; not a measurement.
{"formula": "Y2MgRh4Ga3", "space_group": "P-4m2", "property": "relaxed structure and formation energy", "method": {"name": "r²SCAN", "program": "dft", "known_error": "On alloys and other crystals with few anions or none in our tests, it missed measured formation enthalpies by 0.05 eV per atom and volumes by 1.5% on average. Its competing phases and elements may have used any of our builds. Put on one zero, their energies agreed within 0.13 meV per atom in nine of ten, but about one magnetic run in fifty ended in another state."}, "notes": ["A learned potential took the relaxation's first steps, and DFT finished it. No distortion of lower symmetry was looked for, except any that an order of spins or orbitals brings, so the crystal may be unstable against one.", "The hull is built from a list of measured and predicted phases of these elements, in the same method. Most of those were relaxed by a learned potential and then loosely by DFT, which in a few left the potential's cell as it was.", "In our tests the cohesive energies of 22 transition metals missed by 0.4 eV per atom on average, and a compound carries its elements' errors in proportion.", "The states at the Fermi level are averaged over about 0.1 eV.", "A label such as Rh1 counts that element's sites, in the structure's order.", "The formation energy is relative to hcp Y (ferromagnetic in r²SCAN, unlike the real metal; the moments lower that metal by about 40 meV per Y atom), hcp Mg, fcc Rh and α-Ga.", "Our list of phases has no other structure of this formula, so none was compared."], "structure": {"cell": {"a": 4.185, "c": 10.285}, "sites": [["Y", "2g", 0, 0.5, 0.2669], ["Mg", "1a", 0, 0, 0], ["Rh", "1c", 0.5, 0.5, 0.5], ["Rh", "1d", 0, 0, 0.5], ["Rh", "2g", 0, 0.5, 0.8598], ["Ga", "1b", 0.5, 0.5, 0], ["Ga", "2g", 0, 0.5, 0.624]], "relaxed_in": "r²SCAN", "before_relaxation": {"source": "a calculated one from the Alexandria database", "space_group": "P-4m2", "cell": {"a": 4.184, "c": 10.524}, "sites": [["Y", "2g", 0, 0.5, 0.266], ["Mg", "1a", 0, 0, 0], ["Rh", "1c", 0.5, 0.5, 0.5], ["Rh", "1d", 0, 0, 0.5], ["Rh", "2g", 0, 0.5, 0.8572], ["Ga", "1b", 0.5, 0.5, 0], ["Ga", "2g", 0, 0.5, 0.6249]]}}, "values": {"formation_energy_eV_per_atom": -0.81, "energy_above_hull_meV_per_atom": 48, "cohesive_energy_eV_per_atom": 4.83, "band_gap_eV": 0.0, "states_at_fermi_level_per_eV_per_atom": 0.45, "unenhanced_sommerfeld_coefficient_mJ_per_K2_per_mol_of_atoms": 1.05, "density_g_per_cm3": 7.59, "volume_Å3_per_atom": 18.01, "magnetic_order": "none", "dimensions_of_bonding": 3, "is_polar": false, "nearest_neighbours_Å": {"Rh–Ga": 2.42, "Mg–Rh": 2.54, "Y–Ga": 3.16}, "neighbours": {"Y": "6 Ga (4 at 3.16 and 2 at 3.45 Å), 8 Rh (4 at 3.18 and 4 at 3.23 Å) and 2 Mg at 3.45 Å", "Mg": "4 Rh at 2.54 Å, 4 Ga at 2.96 Å and 4 Y at 3.45 Å [distorted cuboctahedron]", "Rh1 and Rh2": "4 Ga at 2.45 Å, 4 Rh at 2.96 Å and 4 Y at 3.18 Å [distorted cuboctahedron]", "Rh3": "3 Ga (1 at 2.42 and 2 at 2.54 Å), 2 Mg at 2.54 Å and 4 Y at 3.23 Å", "Ga1": "4 Rh at 2.54 Å, 4 Mg at 2.96 Å and 4 Y at 3.45 Å [distorted cuboctahedron]", "Ga2": "5 Rh (1 at 2.42 and 4 at 2.45 Å) and 4 Y at 3.16 Å"}, "shortest_distances_of_other_pairs_Å": {"Ga–Ga": 3.91}, "lowest_mixture_of_other_formulas": [{"formula": "YRhGa", "space_group": "Pnma", "share_of_atoms": 0.6, "formation_energy_eV_per_atom": -0.943, "structure_is_from": "the Materials Project"}, {"formula": "MgRh2Ga", "space_group": "Fm-3m", "share_of_atoms": 0.4, "formation_energy_eV_per_atom": -0.731, "structure_is_from": "the Materials Project"}], "energy_above_that_mixture_meV_per_atom": 48}, "notes_on_the_results": {"notes": ["No lower state came from starting with parallel or opposed spins."]}, "run_times": {"relaxation_and_ground_state": ["The learned potential PET-MAD, first guess at the structure, which DFT may not use (10 atoms): 14 s on 4 vCPUs (AMD EPYC).", "r²SCAN single point, 8 runs (10 atoms): from 9 s (196 k-points, light settings) to 31 s (196 k-points, spin-polarised, light settings) on 4 vCPUs, summing to 2.3 min.", "r²SCAN single point, 4 runs (20 atoms, spin-polarised, light settings): from 12 s (98 k-points) to 42 s (108 k-points) on 16 vCPUs (AMD EPYC), summing to 99 s.", "r²SCAN relaxation (10 atoms, 256 k-points, 5 steps): 12 s on 16 vCPUs (AMD EPYC).", "r²SCAN single point with band energies (10 atoms, 256 k-points, bands at 126 k-points): 12 s on 16 vCPUs (AMD EPYC).", "Together these used 43 vCPU-minutes."]}}